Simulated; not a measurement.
{"formula": "SiO2", "space_group": "Cc", "property": "point defect", "of": {"defect": "S on O's site", "site": ["O", "4a", 0.301, 0.2705, 0.6041]}, "method": {"name": "r²SCAN supercell at one k-point, searched from several starting structures in PBEsol, corrected for its size, and set against HSE06's band edges", "program": "VASP 6.6.1, with our DFT code for the band edges and the permittivity, and pydefect 0.10.1 for the correction"}, "notes": ["Charges from +2 to −2 were calculated, in a supercell of 48 atoms whose images lie 9.6 Å apart. There, at one mean-value k-point, away from Γ, VASP relaxed 19 defect structures with PBEsol, and then, with r²SCAN, the best at each charge that the defect held. A relaxation stops, often at its first step in the second functional, once it is predicted to gain under 4 meV more in the first or 8 meV in the second, and that gain is counted. One that runs out of steps may have up to 50 meV left. The size correction (after Kumagai and Oba) uses a static permittivity of 3.7 to 3.9 by axis. Of two sites it is on the one that is lowest at a charge of 0, by 0.03 eV in PBEsol. Its other charges were started only there, and on another site its levels may differ. Of the four sites that O has, only three were calculated.", "An electron that might trap itself beside it wasn't sought. Only the nearest neighbours are listed, so longer bonds may be left out.", "The remaining notes are on the crystal's structure and ground state.", "The gap in r²SCAN is typically 20 to 30% too narrow, by our tests."], "caution": "Some of these results are doubtful; see the notes after them.", "structure": {"cell": {"a": 5.053, "b": 8.613, "c": 8.282, "beta": 91.94}, "sites": [["Si", "4a", 0, 0.1262, 0], ["Si", "4a", 0.0026, 0.2096, 0.6257], ["O", "4a", 0.2995, 0.1562, 0.0661], ["O", "4a", 0.301, 0.2705, 0.6041], ["O", "4a", 0.4402, 0.4433, 0.0183], ["O", "4a", 0.4624, 0.328, 0.313]], "relaxed_in": "r²SCAN", "starting_structure": "a calculated one from the Materials Project"}, "values": {"stable_charges": null, "transition_levels": null, "formation_energy_with_fermi_level_at_valence_band_top_eV": null, "formation_energy_with_fermi_level_in_mid_gap_eV": null}, "ground_state": {"method": "r²SCAN", "program": "our DFT code", "energy_above_hull_meV_per_atom": 8, "magnetic_order": "none"}, "notes_on_the_results": {"notes": ["The band edges are HSE06's, by our DFT code, 7.5 eV apart. Aligned by the mean electrostatic potential, HSE06's valence-band top lies 0.88 eV below r²SCAN's, and its conduction-band bottom 0.27 eV above r²SCAN's, whose gap is 6.35 eV with the supercell's settings. Unless it is said below, a deep level stays put while those edges move, so its depth changes by that edge's shift.", "The defect's levels aren't settled, since at a charge of −2 the whole cell rearranged. Started from the same rearrangement, the perfect supercell gains nothing that matters in PBEsol, so the rearrangement is the defect's own, and reaches too far for this cell.", "The study goes on without counting those runs of the defect, so none of the numbers below is settled. That leaves no calculated state at a charge of −2, though one there may be stable. It may lie far lower, so any formation energy below may be far too high, and any charge beyond those that were calculated is a guess. As the Fermi level rises through the gap, the defect's charge goes from +1 to 0. (+1/0) lies 1.23 eV above the valence-band top and 6.27 eV below the conduction-band bottom.", "At a charge of 0, it has 2 Si at 2.11 Å, where O had 2 Si at 1.61 Å, and lies 1.0 Å off the site. At a charge of +1, with one unpaired electron and 75% of the atoms' spin on one S, it has 2 Si at 2.21 Å, where O had 2 Si at 1.61 Å, and lies 0.9 Å off the site.", "Formation energy, not settled: 0.52 eV with the Fermi level in mid-gap (−0.71 eV at the valence-band top and 0.52 eV at the conduction-band bottom), under the conditions of growth that favour the defect most, with chemical potentials, counted from the elements at 0 K, of 0.00 eV for S and −3.38 eV for O, in equilibrium with solid SiS₂ from the Materials Project. Where the energy is below zero, the defect would form until it had moved the Fermi level.", "At a charge of +1 the defect can capture an electron from the conduction-band bottom, which frees 6.27 eV. Its luminescence isn't settled, since its levels aren't, so these numbers are only for information. The atoms then move, by 7.3 amu^½ Å in mass-weighted distance, and give 1.25 eV to phonons, so the emission peaks at 5.02 eV. Of that relaxation, 0.44 eV is the correction for the cell's size, mostly for the ions' polarisation beyond it. The motion and its forces are only those within the cell. By the forces that set off that motion, the phonons' mean energy is 74 meV, and so the Huang–Rhys factor is 17. That makes the band 0.72 eV wide at half its height in the cold, and 0.76 eV at 300 K. The two states' parabolas cross 5.0 eV up, which is the classical barrier to capture without light. Any error in HSE06's gap passes into these energies.", "At a charge of +2 and −2 at least one starting structure didn't settle, or rearranged the whole cell, and is left out. It didn't settle on every site, so a lower one may have been missed.", "These further numbers aren't settled. A state at a charge of −2 isn't counted, since the whole cell rearranged. If it is counted, then by r²SCAN's own states, at +2, +1, 0 and −2, the uncounted state at a charge of −2 misses being stable by 0.17 eV.", "The remaining notes are on the crystal's structure and ground state.", "The crystal lies 8 meV per atom above another structure of this formula, a measured one (COD 9005017) in space group P3_221."], "on_the_method": {"known_error": "This sort of defect wasn't checked systematically, but donors' levels deeper than 0.1 eV were 0.4 eV from measured ones on average, and anion vacancies' 0.6 eV; formation energies were 0.5 eV off for Schottky and Frenkel pairs, nearly all in halides, and a like calculation of neutral oxygen vacancies was 0.8 eV off."}}, "run_times": {"this_property": ["Our DFT code, r²SCAN single point (12 atoms, 48 k-points): 7 s on 4 vCPUs (AMD EPYC).", "Our DFT code, HSE06 single point with band energies (12 atoms, 30 k-points, bands at 1 k-point): 33 s on 16 vCPUs (AMD EPYC).", "Our DFT code, r²SCAN single point with band energies (12 atoms, 108 k-points, bands at 4 k-points): 13 s on 4 vCPUs (AMD EPYC).", "Our DFT code, r²SCAN DFPT Γ-point phonons, permittivity and Born charges with their ground state (12 atoms, 48 k-points, further k-points of its own for the field's response): 19 s on 16 vCPUs (AMD EPYC).", "pydefect, finite-size charge corrections, 18 runs: 2 to 3 s each on 4 vCPUs, summing to 41 s.", "Its runs, timed or not, include those on the perfect crystal, and any on an element, but not those behind its hull of competing phases."]}}